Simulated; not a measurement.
{"formula": "Bi12GeO20", "space_group": "I23", "property": "an insulator's optical gap, which is its quasiparticle gap less the exciton's binding", "method": {"name": "G₀W₀ with the Bethe–Salpeter equation, starting from the crystal as relaxed in r²SCAN", "program": "dft", "as_run": ["Optical gap by G₀W₀ and the Bethe–Salpeter equation, in the DFT code, from r²SCAN's states on its structure from r²SCAN. Spin–orbit coupling, phonons and the ions' screening are left out."], "by_quantity": ["optical gap: G₀W₀ and the Bethe–Salpeter equation, for the lowest exciton, which may be dark or indirect; estimated for the indirect exciton, with the direct one at 3.87 eV"], "in_general": "The lowest singlet exciton's binding energy is taken off G₀W₀'s gap from r²SCAN, which copper can make 1 eV too low. Spin–orbit coupling, phonons and the ions' screening are left out. The result missed 45 measured optical gaps above 3 eV by 0.4 eV on average, against HSE06's 0.8. It was 0.3 eV too high in d⁰ and f⁰ oxides under 5 eV, probably partly because our basis is incomplete, and averaged 0.3 too low above 5 eV. The DFT code calculates the quasiparticle levels and solves the equation. Our own scripts extrapolate both in k-points and basis, subtract the binding from the gap, and use the Wannier–Mott formula for an exciton that is too wide.", "caveats": ["No parameter was fitted to measurement, but r²SCAN is G₀W₀'s usual start here because it came nearest to measured gaps in tests, which may have included this crystal."]}, "notes": ["Optical gap by G₀W₀ and the Bethe–Salpeter equation, in the DFT code, from r²SCAN's states on its structure from r²SCAN. Spin–orbit coupling, phonons and the ions' screening are left out."], "values": {"optical_gap_by_G₀W₀_and_the_Bethe–Salpeter_equation_in_eV": "3.53 (estimated for the indirect exciton, with the direct one at 3.87 eV)", "energy_of_the_lowest_direct_exciton_by_G₀W₀_and_the_Bethe–Salpeter_equation_in_eV": 3.87, "excess_of_the_least_direct_gap_over_the_band_gap_by_G₀W₀_before_the_exciton_in_eV": 0.35, "binding_energy_of_the_exciton_that_the_optical_gap_counts_in_eV": 0.3, "band_gap_by_G₀W₀_before_the_exciton_in_eV": 3.83, "is_found_to_have_a_dark_or_weak_lowest_exciton_with_no_bright_line_within_0.4_eV_(counted_as_no_if_its_brightness_isn't_calculated)": false}, "structure": {"cell": {"a": 10.191}, "sites": [["Bi", "24f", 0.0165, 0.1762, 0.6813], ["Ge", "2a", 0, 0, 0], ["O", "8c", 0.1003, 0.1003, 0.1003], ["O", "8c", 0.3049, 0.3049, 0.3049], ["O", "24f", 0.0127, 0.3663, 0.2515]], "relaxed_in": "r²SCAN", "starting_structure": "a measured one from the Crystallography Open Database"}, "notes_on_the_results": {"notes": ["Band gap by G₀W₀: 3.83 eV, indirect, from Γ to H. The least direct gap is 4.17 eV, at a point near k = (0.6, 0, 0). Here k is in the reciprocal axes of the conventional cell.", "On r²SCAN's bands, all moved by one shift, the equation binds the lowest singlet exciton by 0.32 eV below the least direct gap, with an electronic permittivity of 5.13 in the random-phase approximation, after numerical corrections to the 0.33 and 0.31 eV that meshes of 32 and 64 k-points give. On G₀W₀'s own levels, by a run on a coarse mesh, that becomes 0.30 eV.", "The lowest singlet (3 states alike) is bright.", "Optical gap: 3.53 eV, with a numerical error of about 0.10 eV. That is an estimate of the indirect exciton's energy. Only the direct exciton is calculated, which lies at 3.87 eV, and the indirect one is taken to be bound as strongly. Light makes an indirect exciton only with a phonon, so absorption begins weakly.", "Spin–orbit coupling narrows r²SCAN's gap by 0.33 eV, which isn't included."], "on_the_method": {"caveats": ["Optical gap: 3.53 eV, with a numerical error of about 0.10 eV. That is an estimate of the indirect exciton's energy."], "uncertainty_of_the_calculation": {"optical gap": "0.1 eV"}}}, "run_times": {"this_calculation": ["G₀W₀@r²SCAN quasiparticle energies with their ground state, 4 runs (33 atoms): from 2.9 min (1 k-point, 1,498 bands, 105 eV screening cutoff) to 14 min (16 k-points, 1,359 bands, 100 eV screening cutoff) on 16 vCPUs (AMD EPYC), summing to 34 min.", "G₀W₀@r²SCAN quasiparticle energies with their ground state (33 atoms, 1 k-point, 1,359 bands, 100 eV screening cutoff): 2.8 min on 4 vCPUs (AMD EPYC).", "G₀W₀@r²SCAN quasiparticle energies with their ground state (33 atoms, 1 k-point, 5,243 bands, 260 eV screening cutoff): 9.6 min on 60 vCPUs (Intel Xeon).", "r²SCAN single point with band energies, 2 runs (33 atoms, 3×3×3 k-mesh): 17 s (bands at 2 k-points) and 31 s (bands at 1 k-point) on 4 vCPUs (AMD EPYC).", "r²SCAN single point with band energies, 3 runs (33 atoms, 5×5×5 k-mesh): from 14 s (bands at 1 k-point) to 51 s (bands at 53 k-points) on 16 vCPUs (AMD EPYC), summing to 80 s.", "r²SCAN DFPT permittivity and Born charges with their ground state (33 atoms, 3×3×3 k-mesh, 4×4×4 k-mesh for the field's response in a reduced basis): 3.5 min on 16 vCPUs (AMD EPYC).", "BSE@r²SCAN singlet and triplet excitons with their ground state and RPA screening, 4 runs (33 atoms, 28 valence and 11 conduction bands, 425 empty bands in the screening, 50 eV screening cutoff): from 1.9 min (3×3×3 k-mesh) to 11 min (4×4×4 k-mesh) on 16 vCPUs, summing to 19 min.", "BSE@r²SCAN singlet and triplet excitons with their ground state and RPA screening (33 atoms, 3×3×3 k-mesh, 59 valence and 34 conduction bands, 1,387 empty bands in the screening, 110 eV screening cutoff): 5.8 min on 32 vCPUs (AMD EPYC).", "BSE@G₀W₀@r²SCAN singlet exciton with its quasiparticle energies and ground state (33 atoms, 32 k-points, 28 valence and 11 conduction bands, 1,202 empty bands in the screening, 100 eV screening cutoff): 61 min on 16 vCPUs (Intel Xeon).", "r²SCAN+SOC single point with band energies (33 atoms, 3×3×3 k-mesh, with a search for the band edges over many further k-points): 12 min on 16 vCPUs (AMD EPYC).", "Together these used 48 vCPU-hours."]}}